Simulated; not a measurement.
{"formula": "Mg3RhPd2In3", "space_group": "P-62m", "property": "Bader charges", "method": {"name": "r²SCAN, with Bader's analysis of the density", "program": "our DFT code", "known_error": "In our tests on over 100 crystals, our DFT code's and VASP's mean charges of an element differed by 0.01 e in the median, and by about 0.3 e at most, in perchlorates, where our DFT code's match a calculation with all the electrons."}, "notes": ["A Bader charge is not an oxidation state: in a salt it's usually smaller, and in an alloy it also counts how the atoms share the space.", "Our own script averages the atoms' charges, and gives any maximum of the density on a bond between two like atoms of a non-metal or metalloid to those atoms.", "Electrons between the atoms, as in an electride, count as an atom's unless the density has a maximum there."], "values": {"mean_charges_e": {"Mg": 1.57, "Rh": -1.35, "Pd": -1.57, "In": -0.08}, "mean_basin_volumes_Å3": {"Mg": 6.3, "Rh": 23.4, "Pd": 27.9, "In": 22.6}}, "structure": {"cell": {"a": 7.638, "c": 3.29}, "sites": [["Mg", "3f", 0.3861, 0, 0], ["Rh", "1a", 0, 0, 0], ["Pd", "2d", "1/3", "2/3", 0.5], ["In", "3g", 0.7186, 0, 0.5]], "relaxed_in": "r²SCAN", "starting_structure": "a calculated one from the Alexandria database"}, "ground_state": {"method": "r²SCAN", "program": "our DFT code", "energy_above_hull_meV_per_atom": 35, "magnetic_order": "none"}, "run_times": {"this_property": ["Our DFT code, r²SCAN single point with Bader charges (9 atoms, 735 k-points): 34 s on 4 vCPUs (AMD EPYC)."]}}